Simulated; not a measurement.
{"formula": "ScFe4P2", "space_group": "P4_2/mnm", "property": "barrier to an atom's migration", "of": {"atom": "Sc", "mechanism": "interstitial", "path": "the easiest"}, "method": {"name": "a search for hops in the learned potential PET-OMat, which gave no path to be calculated in r²SCAN", "program": "UPET 0.3.1 and ASE 3.30", "known_error": "For self-interstitials in our tests, plain r²SCAN was within 0.06 eV of the measured barrier in four pure metals, and 0.8 eV above it in platinum."}, "notes": ["The search ran in the learned potential PET-OMat, in a supercell of 56 atoms that repeats every 10.1 Å, with the crystal's lattice held. The interstitial and its saddles were then relaxed again in a cell of 224 atoms (14.4 Å), whose energies are given.", "Within one search, any second potential only recalculates the energies, with no atom moved, and its figures aren't given here.", "The remaining notes are on the crystal's structure and ground state.", "r²SCAN puts the magnetic metals Cr, Fe and Co too low in energy beside many of their compounds, so one that has been made can seem unstable, most of all where that element is among its competing phases.", "r²SCAN can give a metal moments that are too large, or that the real one lacks, and can choose the wrong order."], "structure": {"cell": {"a": 7.197, "c": 3.529}, "sites": [["Sc", "2a", 0, 0, 0], ["Fe", "8i", 0.1611, 0.5863, 0], ["P", "4f", 0.2914, 0.2914, 0]], "relaxed_in": "r²SCAN", "starting_structure": "a calculated one from the Materials Project"}, "values": {"barrier_eV": null}, "ground_state": {"method": "r²SCAN", "program": "dft", "energy_above_hull_meV_per_atom": 19, "magnetic_order": "ferromagnetic"}, "notes_on_the_results": {"notes": ["No barrier is given, since in the learned potential PET-OMat the extra Sc takes a site of Fe and pushes that atom out, which would then move on in its place.", "The interstitial can rest in several forms. The lowest turned up only along one of the paths, and is at (0.15, 0.58, 0.00), with 3 P at 2.53 Å and 7 Fe at 2.57 to 2.72 Å (1 atom of Fe has moved 2.6 Å). Form A, which is 1.26 eV higher, is at (0.00, 0.50, 0.25), with 4 Fe at 2.31 Å and 4 P at 2.75 Å. Form B, which is 1.72 eV higher, is a pair of Sc atoms 2.50 Å apart that share one Sc site. Form C, which is 1.71 eV higher, is a pair of Sc atoms 2.26 Å apart that share one Sc site.", "Energies are counted from the interstitial's lowest form. The interstitial's lowest hops are one from form A to form A, of 1.76 Å along c, with its saddle at 1.71 eV; one from form A to form C, in which 2 atoms move, but not in step, by 3.62 and 1.13 Å, at 1.71 eV; one from form B to form B, in which 3 atoms move together, by 1.99, 1.26 and 1.24 Å, at 1.72 eV; one from form A to form B, in which 2 atoms move together, by 3.21 and 1.24 Å, at 1.72 eV; one from form A to form B, in which 2 atoms move together, by 3.08 and 1.24 Å, at 1.74 eV. Of 24 candidate hops, 18 were followed to a saddle. The search dropped 1 of the 24 beforehand, for lying over about 5 eV halfway or for sliding to another resting place.", "As the potential relaxes them, without DFT, the hops that it followed to a saddle cross the crystal along c at 1.71 eV, which fails a check and may be far off. That figure doesn't count as a value. Every barrier, place, length and energy here, but the perfect crystal's, comes from structures that the learned potential relaxed and DFT didn't."]}, "run_times": {"this_property": ["The learned potential PET-OMat, relaxations and nudged elastic bands for an interstitial's hops, then single points of the smaller cell in MACE-MPA-0 (57 atoms, at least 18 paths, minima and saddles relaxed again with 225 atoms): 2.4 h on 16 vCPUs (AMD EPYC)."]}}